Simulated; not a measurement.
{"formula": "C8H9Cl2NO4", "space_group": "P-1", "property": "orbital make-up of the electronic states", "method": {"name": "r²SCAN+rVV10, with Löwdin's projections of the states", "program": "our DFT code", "known_error": "In our tests on 61 crystals, our DFT code and VASP agreed within 0.05 eV on a centre and 1 point on a share nine times in ten, but another choice of orbitals often changes a share by 10 to 60% of itself, and typically moves a centre by 0.1 eV, or by 0.3 for an early metal's d and 0.7 for a metal's p."}, "notes": ["Our DFT code projects the states on free atoms' orbitals, made orthogonal by Löwdin's method, and our own script averages over energy, so counts and shares are approximate.", "A shell's centre is the mean energy of the middle 80% of its filled states, over all its element's atoms, and its marks are the means around their 10% and 90% points. Its count includes its share of the bonds, so a formally empty shell has one too.", "Energies are from the valence-band top, and states are counted down to −12 eV. A shell may have gaps between its marks, so its centre is a mean and needn't be a level. Weight in a distant band can pull a mark far out, and the centre too.", "The shares of the highest filled and the lowest empty state are means over any states that are degenerate with them. Those within 0.3 eV can differ, since a flatter band nearby can outweigh that state.", "The rest of the states lies in shells that aren't named, such as most elements' outer s, or in no orbital, as between the atoms."], "caution": "Some of these results are doubtful; see the notes after them.", "values": {"filled_shells": {"C 2p": {"electrons_per_atom": 2.5, "centre_eV": -5.61, "lower_mark_eV": -9.7, "upper_mark_eV": -1.6}, "H 1s": {"electrons_per_atom": 0.6, "centre_eV": -6.09, "lower_mark_eV": -10.4, "upper_mark_eV": -3.2}, "O 2p": {"electrons_per_atom": 4.6, "centre_eV": -4.25, "lower_mark_eV": -8.2, "upper_mark_eV": -1.1}, "N 2p": {"electrons_per_atom": 3.9, "centre_eV": -7.6, "lower_mark_eV": -9.6, "upper_mark_eV": -4.3}, "Cl 3p": {"electrons_per_atom": 5.0, "centre_eV": -3.56, "lower_mark_eV": -6.7, "upper_mark_eV": -1.6}}, "shares_within_0.3_eV_of_the_valence_band_top_percent": {"C 2p": 51, "O 2p": 25, "Cl 3p": 22, "the rest": 2}, "shares_within_0.3_eV_of_the_conduction_band_bottom_percent": {"C 2p": 53, "O 2p": 43, "Cl 3p": 1, "the rest": 3}, "shares_of_the_highest_filled_state_percent": {"C 2p": 48, "O 2p": 29, "Cl 3p": 21, "the rest": 2}, "shares_of_the_lowest_empty_state_percent": {"C 2p": 52, "O 2p": 43, "Cl 3p": 1, "the rest": 3}}, "structure": {"cell": {"a": 6.882, "b": 7.011, "c": 10.304, "alpha": 99.49, "beta": 95.47, "gamma": 89.68}, "sites": [["C", "2i", 0.0163, 0.2522, 0.0357], ["C", "2i", 0.0168, 0.2943, 0.7617], ["C", "2i", 0.1529, 0.8063, 0.0485], ["C", "2i", 0.1551, 0.7813, 0.1951], ["C", "2i", 0.174, 0.3523, 0.8496], ["C", "2i", 0.1785, 0.3351, 0.9934], ["C", "2i", 0.3901, 0.7929, 0.6387], ["C", "2i", 0.4456, 0.249, 0.4491], ["H", "2i", 0.2994, 0.6651, 0.6359], ["H", "2i", 0.2969, 0.9086, 0.6103], ["H", "2i", 0.3518, 0.1218, 0.4415], ["H", "2i", 0.366, 0.8741, 0.8454], ["H", "2i", 0.356, 0.3678, 0.4214], ["H", "2i", 0.4292, 0.4562, 0.8915], ["H", "2i", 0.4354, 0.2442, 0.1888], ["H", "2i", 0.4521, 0.0153, 0.2115], ["H", "2i", 0.495, 0.7113, 0.4482], ["O", "2i", 0.3032, 0.83, 0.2685], ["O", "2i", 0.3022, 0.8768, 0.0162], ["O", "2i", 0.3296, 0.3981, 0.0648], ["O", "2i", 0.3316, 0.4267, 0.8143], ["N", "2i", 0.4702, 0.8562, 0.7785], ["Cl", "2i", 0.0246, 0.2217, 0.1995], ["Cl", "2i", 0.0167, 0.314, 0.5975]], "relaxed_in": "r²SCAN+rVV10", "starting_structure": "a measured one from the Crystallography Open Database"}, "ground_state": {"method": "r²SCAN+rVV10", "program": "our DFT code", "energy_above_hull_meV_per_atom": 258, "magnetic_order": "none"}, "notes_on_the_results": {"notes": ["What a shell has below the lowest energy that is counted, as in the 2s bands of N, O and F, is left out, so its count can be short. That limit may run through a band here, so the marks and centres of H 1s may depend on it.", "The remaining notes are on the crystal's structure and ground state.", "Its volume ends 7% smaller than in the measured structure from which it began. The calculation leaves out thermal and zero-point expansion.", "In our tests on crystals of molecules, so narrow a gap in r²SCAN+rVV10 was typically 25 to 40% narrower than HSE06's, which may itself be too narrow."]}, "run_times": {"this_property": ["Our DFT code, r²SCAN+rVV10 single point with density of states (48 atoms, 48 k-points, 384-point k-mesh for the density of states): 3.0 min on 16 vCPUs (Intel Xeon)."]}}